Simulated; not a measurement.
{"formula": "MoBe12", "space_group": "I4/mmm", "property": "electric field gradients and quadrupole couplings", "method": {"name": "r²SCAN", "program": "dft", "known_error": "In our tests on 74 crystals, 83 quadrupole couplings of various elements lay typically 10% from the measured ones, and within 25% four times in five, though small ones can be far off."}, "notes": ["The gradients are for atoms at rest. Vzz is the tensor's principal value of largest size. A coupling is the size of eQVzz/h, for the isotope's tabulated quadrupole moment Q (Stone, IAEA, INDC(NDS)-0833, 2021). A site's number counts its element's sites in the structure's order."], "caution": "Some of these results are doubtful; see the notes after them.", "values": {"sites": {"Mo": {"Vzz_1e21_V_per_m2": -9.68, "asymmetry": 0.0, "isotope": "95Mo", "quadrupole_coupling_size_MHz": 5.15, "highest_NQR_line_MHz": 1.54}, "Be1": {"Vzz_1e21_V_per_m2": -0.15, "asymmetry": 0.6, "Vzz_axis": "at 30° to its shortest bond (to Be)", "isotope": "9Be", "quadrupole_coupling_size_MHz": 0.195, "highest_NQR_line_MHz": 0.103}, "Be2": {"Vzz_1e21_V_per_m2": 0.28, "asymmetry": 0.22, "Vzz_axis": "along c", "isotope": "9Be", "quadrupole_coupling_size_MHz": 0.361, "highest_NQR_line_MHz": 0.182}, "Be3": {"Vzz_1e21_V_per_m2": 0.2, "asymmetry": 0.38, "Vzz_axis": "at right angles to c", "isotope": "9Be", "quadrupole_coupling_size_MHz": 0.259, "highest_NQR_line_MHz": 0.133}}}, "structure": {"cell": {"a": 7.21, "c": 4.195}, "sites": [["Mo", "2a", 0, 0, 0], ["Be", "8f", 0.25, 0.25, 0.25], ["Be", "8i", 0.3505, 0, 0], ["Be", "8j", 0.2893, 0.5, 0]], "relaxed_in": "r²SCAN", "starting_structure": "a calculated one from the Materials Project"}, "ground_state": {"method": "r²SCAN", "program": "dft", "energy_above_hull_meV_per_atom": 0, "magnetic_order": "none"}, "notes_on_the_results": {"notes": ["At Mo, a coarser mesh of k-points may change the gradient by up to a quarter, or by 0.04 × 10²¹ V/m² where it is small."]}, "run_times": {"this_property": ["r²SCAN single point with electric field gradients (13 atoms, 2,048 k-points): 5 s on 16 vCPUs (AMD EPYC).", "r²SCAN single point with electric field gradients (13 atoms, 864 k-points): 6 s on 4 vCPUs (AMD EPYC).", "Together these used 1.7 vCPU-minutes."]}}